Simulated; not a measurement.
{"formula": "Ca2LaNi4Al2", "space_group": "C2/m", "property": "electric field gradients and quadrupole couplings", "method": {"name": "r²SCAN", "program": "our DFT code", "known_error": "In our tests on 74 crystals, 83 quadrupole couplings of various elements lay typically 10% from the measured ones, and within 25% four times in five, though small ones can be far off."}, "notes": ["The gradients are for atoms at rest. Vzz is the tensor's principal value of largest size. A coupling is the size of eQVzz/h, for the isotope's tabulated quadrupole moment Q (Stone, IAEA, INDC(NDS)-0833, 2021). A site's number counts its element's sites in the structure's order."], "caution": "Some of these results are doubtful; see the notes after them.", "structure": {"cell": {"a": 10.215, "b": 4.141, "c": 8.234, "beta": 100.09}, "sites": [["Ca", "4i", 0.3738, 0, 0.6117], ["La", "2a", 0, 0, 0], ["Ni", "4i", 0.0874, 0, 0.6448], ["Ni", "4i", 0.2597, 0, 0.9139], ["Al", "4i", 0.3229, 0, 0.2157]], "relaxed_in": "r²SCAN", "starting_structure": "a calculated one from the Open Quantum Materials Database"}, "values": {"sites": {"Ca": {"Vzz_1e21_V_per_m2": -2.09, "asymmetry": 0.66, "isotope": "43Ca", "quadrupole_coupling_size_MHz": 2.06, "highest_NQR_line_MHz": 0.422}, "La": {"Vzz_1e21_V_per_m2": -14.3, "asymmetry": 0.27, "isotope": "139La", "quadrupole_coupling_size_MHz": 71.3, "highest_NQR_line_MHz": 15.2}, "Ni1": {"Vzz_1e21_V_per_m2": -4.56, "asymmetry": 0.67, "isotope": "61Ni", "quadrupole_coupling_size_MHz": 17.8, "highest_NQR_line_MHz": 9.57}, "Ni2": {"Vzz_1e21_V_per_m2": 6.46, "asymmetry": 0.1, "isotope": "61Ni", "quadrupole_coupling_size_MHz": 25.3, "highest_NQR_line_MHz": 12.7}, "Al": {"Vzz_1e21_V_per_m2": 3.6, "asymmetry": 0.26, "Vzz_axis": "at 84° to its shortest bond (to Ni)", "isotope": "27Al", "quadrupole_coupling_size_MHz": 12.8, "highest_NQR_line_MHz": 3.78}}}, "ground_state": {"method": "r²SCAN", "program": "our DFT code", "energy_above_hull_meV_per_atom": 29, "magnetic_order": "none"}, "notes_on_the_results": {"notes": ["By Löwdin's projections, Al's p orbital along the axis of Vzz holds 0.81 electrons, and the two across it 0.91 each on average. These counts move charge from anions to cations, so they compare only between sites with like neighbours, and to about 0.03 electron. In our tests an imbalance of under 0.2 electron followed the gradient poorly.", "The gradient at Ni1 and Ni2 is less sure than the known error says. In our repeats of gradients over 0.3 × 10²¹ V/m² that passed our other checks, our DFT code's and VASP's sizes differed by over a quarter at 17 of 48 sites of Ni and 12 of 44 of Ir, against 4% of all others.", "At Ca, La, Ni1 and Ni2, a coarser mesh of k-points may change the gradient by up to a quarter, or by 0.04 × 10²¹ V/m² where it is small."]}, "run_times": {"this_property": ["Our DFT code, r²SCAN single point with electric field gradients, 2 runs (9 atoms): 26 s (1,280 k-points) and 46 s (2,400 k-points) on 16 vCPUs (AMD EPYC).", "Our DFT code, r²SCAN single point (9 atoms, 576 k-points): 20 s on 16 vCPUs (AMD EPYC).", "Together these used 25 vCPU-minutes."]}}